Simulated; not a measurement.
{"formula": "TaMo3BeB3", "space_group": "Amm2", "property": "orbital make-up of the electronic states", "method": {"name": "r²SCAN, with Löwdin's projections of the states", "program": "our DFT code", "known_error": "In our tests on 61 crystals, our DFT code and VASP agreed within 0.05 eV on a centre and 1 point on a share nine times in ten, but another choice of orbitals often changes a share by 10 to 60% of itself, and typically moves a centre by 0.1 eV, or by 0.3 for an early metal's d and 0.7 for a metal's p."}, "notes": ["Our DFT code projects the states on free atoms' orbitals, made orthogonal by Löwdin's method, and our own script averages over energy, so counts and shares are approximate.", "A shell's centre is the mean energy of the middle 80% of its filled states, over all its element's atoms, and its marks are the means around their 10% and 90% points. Its count includes its share of the bonds, so a formally empty shell has one too.", "Energies are from the Fermi level, and states are counted down to −17 eV. A shell may have gaps between its marks, so its centre is a mean and needn't be a level. Weight in a distant band can pull a mark far out, and the centre too.", "Densities of states are of both spins, and are converged to about 5%, except beside narrow peaks and in dips. Those at the Fermi level are averaged over about 0.1 eV, so beside a steep edge they take in its tail.", "The rest of the states lies in shells that aren't named, such as most elements' outer s, or in no orbital, as between the atoms. Most metals' empty p shells aren't projected on, so their neighbours' counts and shares take in part of that weight.", "These states are calculated without spin–orbit coupling, which would split Ta 5d."], "values": {"filled_shells": {"Ta 5d": {"electrons_per_atom": 3.9, "centre_eV": -3.78, "lower_mark_eV": -8.2, "upper_mark_eV": -1.2}, "Mo 4d": {"electrons_per_atom": 5.1, "centre_eV": -3.34, "lower_mark_eV": -6.6, "upper_mark_eV": -0.9}, "B 2p": {"electrons_per_atom": 2.5, "centre_eV": -4.82, "lower_mark_eV": -8.4, "upper_mark_eV": -2.5}}, "states_at_the_fermi_level_per_eV_per_atom": 0.41, "mean_states_per_eV_per_atom_in_ranges_from_the_fermi_level": {"−1.5 to 0 eV": 0.26, "−0.3 to 0 eV": 0.36, "0 to 0.3 eV": 0.41, "0 to 1.5 eV": 0.41}, "shares_at_the_fermi_level_percent": {"Mo 4d": 75, "Ta 5d": 12, "B 2p": 9, "the rest": 4}, "states_at_the_fermi_level_per_eV_per_atom_of_its_element": {"Ta 5d": 0.41, "Mo 4d": 0.82, "B 2p": 0.094}}, "structure": {"cell": {"a": 6.3, "b": 3.193, "c": 8.575}, "sites": [["Ta", "2a", 0, 0, 0], ["Mo", "2b", 0.5, 0, 0.0043], ["Mo", "4c", 0.245, 0, 0.2952], ["Be", "2b", 0.5, 0, 0.7148], ["B", "2a", 0, 0, 0.7083], ["B", "4c", 0.2478, 0, 0.5867]], "relaxed_in": "r²SCAN", "starting_structure": "a calculated one, made by putting other elements into a structure from the Materials Project or the Crystallography Open Database and relaxing it with the learned potential PET-OMat"}, "ground_state": {"method": "r²SCAN", "program": "our DFT code", "energy_above_hull_meV_per_atom": 0, "magnetic_order": "none"}, "notes_on_the_results": {"notes": ["Within 1.5 eV of the Fermi level the density of states, per eV and atom and averaged over about 0.1 eV, is highest (0.49) at the upper end of that range. Within 1.5 eV of the Fermi level it is lowest (0.16) at −1.00 eV."]}, "run_times": {"this_property": ["Our DFT code, r²SCAN single point with density of states (8 atoms, 864 k-points, 5,324-point k-mesh for the density of states): 50 s on 16 vCPUs (Intel Xeon)."]}}